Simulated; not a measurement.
{"formula": "MgGeO3", "space_group": "Pbca", "property": "point defect", "of": {"defect": "N on O's site", "site": ["O", "8c", 0.0335, 0.6871, 0.4853]}, "method": {"name": "r²SCAN supercell at one k-point, searched from several starting structures in PBEsol, corrected for its size, and set against HSE06's band edges", "program": "VASP 6.6.1, with our DFT code for the band edges and the permittivity, and pydefect 0.10.1 for the correction", "known_error": "Twenty-four acceptors' levels were 0.26 eV from measured ones on average, and mostly too deep; formation energies were 0.5 eV off for Schottky and Frenkel pairs, nearly all in halides, and a like calculation of neutral oxygen vacancies was 0.8 eV off."}, "notes": ["Only the nearest neighbours are listed, so longer bonds may be left out.", "The remaining notes are on the crystal's structure and ground state.", "A real form can lie above another if it is made at high pressure or temperature. DFT can also misrank two forms, as r²SCAN puts rutile above anatase, and hcp Co above bcc.", "The gap in r²SCAN is typically 20 to 30% too narrow, by our tests."], "caution": "Some of these results are doubtful; see the notes after them.", "structure": {"cell": {"a": 5.344, "b": 18.852, "c": 8.947}, "sites": [["Mg", "8c", 0.1506, 0.1233, 0.1569], ["Mg", "8c", 0.1583, 0.1222, 0.5115], ["Ge", "8c", 0.0406, 0.7293, 0.6547], ["Ge", "8c", 0.1939, 0.0278, 0.8398], ["O", "8c", 0.0195, 0.6791, 0.1596], ["O", "8c", 0.0335, 0.6871, 0.4853], ["O", "8c", 0.1283, 0.5557, 0.678], ["O", "8c", 0.1616, 0.1931, 0.7085], ["O", "8c", 0.1696, 0.5696, 0.988], ["O", "8c", 0.184, 0.5647, 0.3379]], "relaxed_in": "r²SCAN", "starting_structure": "a calculated one from the Materials Project"}, "values": {"stable_charges": null, "transition_levels": null, "formation_energy_with_fermi_level_at_valence_band_top_eV": null, "formation_energy_with_fermi_level_in_mid_gap_eV": null}, "ground_state": {"method": "r²SCAN", "program": "our DFT code", "energy_above_hull_meV_per_atom": 6, "magnetic_order": "none"}, "notes_on_the_results": {"notes": ["Charges from +3 to −1 were calculated, in a supercell of 160 atoms whose images lie 10.4 Å apart. There, at one mean-value k-point, away from Γ, VASP relaxed 17 defect structures with PBEsol, and then, with r²SCAN, the best at each charge that the defect held. A relaxation stops, often at its first step in the second functional, once it is predicted to gain under 4 meV more in the first or 8 meV in the second, and that gain is counted. One that runs out of steps may have up to 50 meV left. The size correction (after Kumagai and Oba) uses a static permittivity of 7.6 to 8.0 by axis. Of three sites it is on the one that is lowest at a charge of −1, by 0.09 and 0.15 eV in PBEsol. Its other charges were started only there, and on another site its levels may differ. Of the six sites that O has, only three were calculated.", "The band edges are HSE06's, by our DFT code, 5.0 eV apart. Aligned by the mean electrostatic potential, HSE06's valence-band top lies 0.84 eV below r²SCAN's, and its conduction-band bottom 0.31 eV above r²SCAN's, whose gap is 3.84 eV with the supercell's settings. Unless it is said below, a deep level stays put while those edges move, so its depth changes by that edge's shift.", "The defect's levels aren't settled, since at a charge of +3 and +1 a run didn't finish or didn't settle.", "The study goes on without counting those runs of the defect, so none of the numbers below is settled. As the Fermi level rises through the gap, the defect's charge goes from +3 to +2, then 0, then −1. (+3/+2) lies 0.46 eV above the valence-band top and 4.54 eV below the conduction-band bottom. (+2/0) lies 1.45 eV above the valence-band top and 3.55 eV below the conduction-band bottom. It takes more than one electron at once (negative U), and there the charge +1 lies 0.35 eV higher. (0/−1) lies 3.28 eV above the valence-band top and 1.72 eV below the conduction-band bottom. A missing state could only deepen the acceptor level.", "At a charge of −1, it has 2 Ge at 1.79 to 2.12 Å and 2 Mg at 2.17 Å, where O had 1 Ge at 1.71 Å and 2 Mg at 2.01 to 2.06 Å, and lies 0.7 Å off the site. At a charge of 0, with one unpaired electron and 83% of the atoms' spin on one N, it has 1 Ge at 1.79 Å and 2 Mg at 2.03 to 2.16 Å, where O had 1 Ge at 1.71 Å and 2 Mg at 2.01 to 2.06 Å. At a charge of +2, with one unpaired electron and 89% of the atoms' spin on one N and one O, it has 1 O at 1.37 Å, where O had 1 Ge at 1.71 Å and 2 Mg at 2.01 to 2.06 Å (of which 2 Mg are now 2.22 to 2.89 Å away and 1 Ge is now 1.92 Å away), and lies 0.7 Å off the site, and one O atom has moved 1.0 Å towards the defect's site. At a charge of +3, it has 1 O at 1.24 Å, where O had 1 Ge at 1.71 Å and 2 Mg at 2.01 to 2.06 Å (of which 2 Mg are now 2.29 to 2.58 Å away and 1 Ge is now 1.94 Å away), and one O atom has moved 1.3 Å towards the defect's site.", "Formation energy, not settled: 3.31 eV with the Fermi level in mid-gap (−0.04 eV at the valence-band top and 1.59 eV at the conduction-band bottom), under the conditions of growth that favour the defect most, with chemical potentials, counted from the elements at 0 K, of −1.03 eV for N and −2.74 eV for O, in equilibrium with elemental Ge, N₂ gas at 1000 K and 1 bar and solid Mg₂GeO₄ from the Materials Project. Where the energy is below zero, the defect would form until it had moved the Fermi level.", "At a charge of −1 the defect can capture a hole from the valence-band top, which frees 3.28 eV. Its luminescence isn't settled, since its levels aren't, so these numbers are only for information. The atoms then move, by 9.1 amu^½ Å in mass-weighted distance, and give 1.86 eV to phonons, so the emission peaks at 1.42 eV. Of that relaxation, 0.25 eV is the correction for the cell's size, mostly for the ions' polarisation beyond it. The motion and its forces are only those within the cell. By the forces that set off that motion, the phonons' mean energy is 46 meV, and so the Huang–Rhys factor is 41. That makes the band 0.68 eV wide at half its height in the cold, and 0.81 eV at 300 K. The two states' parabolas cross 0.27 eV up, which is the classical barrier to capture without light. Any error in HSE06's gap passes into these energies.", "At a charge of +3 and +1 at least one starting structure didn't settle, or rearranged the whole cell, and is left out.", "The remaining notes are on the crystal's structure and ground state.", "The crystal lies 6 meV per atom above another structure of this formula, a measured one (COD 9000963) in space group C2/c."]}, "run_times": {"this_property": ["Our DFT code, r²SCAN single point (80 atoms, 12 k-points): 13 s on 16 vCPUs (AMD EPYC).", "Our DFT code, HSE06 single point (80 atoms, 8 k-points): 3.9 min on 32 vCPUs (AMD EPYC).", "Our DFT code, r²SCAN single point with band energies (80 atoms, 24 k-points, bands at 4 k-points): 32 s on 16 vCPUs (AMD EPYC).", "Our DFT code, r²SCAN DFPT Γ-point phonons, permittivity and Born charges with their ground state (80 atoms, 12 k-points, further k-points of its own for the field's response): 18 min on 16 vCPUs (Intel Xeon).", "pydefect, finite-size charge corrections, 17 runs: 2 to 4 s each on 4 vCPUs, summing to 45 s.", "Its runs, timed or not, include those on the perfect crystal, and any on an element, but not those behind its hull of competing phases."]}}